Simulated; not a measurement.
{"formula": "NdPtGa", "space_group": "Pnma", "property": "surface energy and work function", "of": {"face": "(1 0 0)", "termination": "Nd, with Ga at 1.09 Å beneath it as cut"}, "method": {"name": "r²SCAN on a slab", "program": "our DFT code", "known_error": "In our r²SCAN tests, work functions were 0.2 eV too low on average and up to 0.7 (37 faces of 16 crystals), and five elements' mean surface energies within 21% of measurement; compounds' are untested."}, "notes": ["The surface stress is rough: in our test on one face of a metal, it went from 0.8 to 1.9 N/m with the mesh and the thickness.", "The cut breaks 17.3 Nd–Ga (3.14 to 3.28 Å), 11.5 Nd–Nd (3.68 to 3.80 Å), 11.5 Nd–Pt (3.22 Å) and 5.8 Pt–Ga (2.76 Å) bonds per nm², for the two new faces together.", "The slab is bare and stoichiometric. A learned potential (PET-OMat) chose its cut and starting positions, from which r²SCAN relaxed it. A reconstruction may have been missed, and no other thickness was tried.", "The values leave out spin–orbit coupling.", "The remaining notes are on the crystal's structure and ground state.", "Nd is calculated as trivalent, with its 4f electrons held in the core, so their moment and levels are left out. Its PAW file is pslibrary's, regenerated with an added f projector that was set by agreement with VASP.", "The ground state's values with spin–orbit coupling are our DFT code's without it, plus the changes that VASP finds in r²SCAN, since our DFT code can't add it with our PAW files that hold 4f electrons in the core."], "caution": "The crystal's structure or ground state is in some doubt; see the notes after the results.", "values": {"surface_energy_J_per_m2": 1.26, "work_function_eV": 2.54, "tensile_surface_stress_averaged_over_directions_N_per_m": 1.1, "outer_atoms_move_out_from_slab_middle_A": {"Nd": -0.23}}, "structure": {"cell": {"a": 7.179, "b": 4.482, "c": 7.735}, "sites": [["Nd", "4c", 0.0176, 0.25, 0.1973], ["Pt", "4c", 0.2856, 0.25, 0.9037], ["Ga", "4c", 0.1693, 0.25, 0.5767]], "relaxed_in": "r²SCAN", "starting_structure": "a calculated one from the Materials Project", "slab": {"atoms": 24, "thickness_A": 14.4, "surface_cell": {"a": 4.48, "b": 7.73, "gamma": 90.0}}}, "ground_state": {"method": "r²SCAN", "program": "our DFT code", "energy_above_hull_meV_per_atom": 0, "magnetic_order_without_4f_moments": "none"}, "notes_on_the_results": {"notes": ["The remaining notes are on the crystal's structure and ground state.", "Learned potentials relaxed some other structures of this formula and put them higher, and DFT didn't calculate them, so one may still be lower."]}, "run_times": {"this_property": ["The learned potential PET-OMat, first guess at the structure, which DFT may not use (12 atoms): 8 s on 4 vCPUs (AMD EPYC).", "The learned potential PET-OMat, screening and relaxations of candidate slabs, 3 runs (at most 112 atoms): from 45 s (1 face) to 4.4 min (13 faces) on 16 vCPUs (AMD EPYC), summing to 6.1 min.", "Our DFT code, r²SCAN relaxation in a fixed cell, 4 runs (24 atoms, cell with vacuum): from 27 s (45 k-points, 5 steps) to 51 s (36 k-points, 6 steps) on 16 vCPUs, summing to 2.7 min.", "Our DFT code, r²SCAN single point, 7 runs: from 21 s (12 atoms, 1,014 k-points) to 75 s (24 atoms, 104 k-points, cell with vacuum) on 16 vCPUs, summing to 4.6 min.", "Together these used 3.6 vCPU-hours.", "These runs were for 4 cuts of its faces together."]}}